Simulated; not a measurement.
{"formula": "KCuS", "space_group": "Pnma", "property": "point defect", "of": {"defect": "Cu vacancy"}, "method": {"name": "HSE06 supercell at one k-point, with the atoms held where r²SCAN+rVV10 left them after a search in PBEsol, and corrected for its size", "program": "VASP 6.6.1, with our DFT code for the band gap and the permittivities, and pydefect 0.10.1 for the correction", "known_error": "This sort of defect wasn't checked systematically, but donors' levels deeper than 0.1 eV were 0.3 eV from measured ones on average, and anion vacancies' 0.5 eV; it binds localised holes less deeply than our study in r²SCAN, by up to 2 eV in the widest gaps."}, "notes": ["Charges from +1 to −1 were calculated, in a supercell of 48 atoms whose images lie 12.1 Å apart. There, at one mean-value k-point, away from Γ, VASP relaxed eight defect structures with PBEsol, and then, with r²SCAN+rVV10, the best at each charge that the defect held. A relaxation stops, often at its first step in the second functional, once it is predicted to gain under 4 meV more in the first or 8 meV in the second, and that gain is counted. One that runs out of steps may have up to 50 meV left. The size correction (after Kumagai and Oba) uses a static permittivity of 5.1 to 6.7 by axis.", "Only the nearest neighbours are listed, so longer bonds may be left out.", "The remaining notes are on the crystal's structure and ground state.", "A real form can lie above another if it is made at high pressure or temperature. DFT can also misrank two forms, as r²SCAN puts rutile above anatase, and hcp Co above bcc.", "r²SCAN+rVV10 puts Cu's and Ag's filled d levels too high, so such a compound's gap is typically 0.6 to 1.1 eV too narrow, and can close."], "caution": "Some of these results are doubtful; see the notes after them.", "values": {"host_band_gap_eV": 2.94, "stable_charges": [1, -1], "transition_levels": [{"charges": "+1/-1", "above_valence_band_eV": 0.91, "below_conduction_band_eV": 2.03}]}, "structure": {"cell": {"a": 10.629, "b": 5.224, "c": 6.179}, "sites": [["K", "4c", 0.1556, 0.25, 0.4791], ["Cu", "4a", 0, 0, 0], ["S", "4c", 0.4114, 0.25, 0.7278]], "relaxed_in": "r²SCAN+rVV10", "starting_structure": "a calculated one from the Materials Project"}, "ground_state": {"method": "r²SCAN+rVV10", "program": "our DFT code", "energy_above_hull_meV_per_atom": 24, "magnetic_order": "none"}, "notes_on_the_results": {"notes": ["VASP then ran HSE06 on three of the defect's structures and on the perfect cell, with the atoms held. Those are the states that were stable in r²SCAN or might become so, and the hybrid hasn't tested any other charge. The valence-band top is the perfect cell's highest level, moved by r²SCAN's step from its k-point to the true top, and the gap of 2.9 eV is HSE06's by our DFT code.", "As the Fermi level rises through the gap, the defect's charge goes from +1 to −1. (+1/−1) lies 0.91 eV above the valence-band top and 2.03 eV below the conduction-band bottom. It takes more than one electron at once (negative U), and there the charge 0 lies 0.27 eV higher.", "Counting from the valence-band top, the study from r²SCAN+rVV10's energies, in the same gap, has (+1/0) unsettled at 0.57 eV; (0/−1) at 0.99 eV. That study's energy at a charge of 0 isn't plain r²SCAN's, whose self-interaction tends to spread a carrier. The trapped hole's energy is taken from its orbital, as calculated in the same structure without that carrier.", "At a charge of −1, its 2 nearest S (at first 2.14 Å away) move about 0.15 Å outwards. At a charge of +1, one S atom nearby moves 1.1 Å towards the site, and then has 1 Cu at 2.12 Å and 1 S at 2.17 Å, while one other S atom moves 1.1 Å towards the site.", "With self-interaction taken out, the study in r²SCAN traps a hole 0.99 eV from the valence-band top, at a charge of 0. Methods can differ by half an eV or more on such a carrier, even on one structure.", "HSE06 often makes so wide a gap too narrow, by a few tenths of an eV or, in the widest, by over 2 eV, so levels may lie further from one edge or both than is given, and one just inside the true gap may be missed.", "The remaining notes are on the crystal's structure and ground state.", "Another structure of this formula, one from Alexandria in space group Cmcm, lies 12 meV per atom below the crystal."]}, "run_times": {"this_property": ["Our DFT code, r²SCAN single point, 2 runs (12 atoms): 11 s (36 k-points) and 14 s (108 k-points) on 4 vCPUs (AMD EPYC).", "Our DFT code, r²SCAN single point with band energies (12 atoms, 36 k-points, bands at 67 k-points): 7 s on 16 vCPUs (AMD EPYC).", "Our DFT code, r²SCAN single point with band energies (12 atoms, 36 k-points, bands at 15 k-points): 12 s on 4 vCPUs (AMD EPYC).", "Our DFT code, HSE06 single point with band energies (12 atoms, 32 k-points, bands at 1 k-point): 89 s on 16 vCPUs (AMD EPYC).", "Our DFT code, r²SCAN single point with band energies (12 atoms, 64 k-points, bands at 4 k-points): 13 s on 4 vCPUs (AMD EPYC).", "Our DFT code, r²SCAN DFPT Γ-point phonons, permittivity and Born charges with their ground state (12 atoms, 48 k-points, further k-points of its own for the field's response): 76 s on 16 vCPUs (AMD EPYC).", "pydefect, finite-size charge corrections, 13 runs: 2 to 3 s each on 4 vCPUs (AMD EPYC), summing to 34 s.", "Its runs, timed or not, include those on the perfect crystal, and the semilocal search for the defect's structures."]}}